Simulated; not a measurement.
{"formula": "YCu6Ge2", "space_group": "P4/mmm", "property": "Bader charges", "method": {"name": "r²SCAN, with Bader's analysis of the density", "program": "our DFT code", "known_error": "In our tests on over 100 crystals, our DFT code's and VASP's mean charges of an element differed by 0.01 e in the median, and by about 0.3 e at most, in perchlorates, where our DFT code's match a calculation with all the electrons."}, "notes": ["Sites are numbered by element in the order of the structure's list, and are given only where an element's atoms differ by 0.05 e or more.", "A Bader charge is not an oxidation state: in a salt it's usually smaller, and in an alloy it also counts how the atoms share the space.", "Our own script averages the atoms' charges, and gives any maximum of the density on a bond between two like atoms of a non-metal or metalloid to those atoms.", "Electrons between the atoms, as in an electride, count as an atom's unless the density has a maximum there."], "values": {"mean_charges_e": {"Y": 1.72, "Cu": -0.07, "Ge": -0.64}, "charges_of_unlike_sites_e": {"Cu1": -0.06, "Cu2": 0.01, "Cu3": -0.1}, "mean_basin_volumes_Å3": {"Y": 15.6, "Cu": 12.7, "Ge": 19.1}}, "structure": {"cell": {"a": 4.033, "c": 7.989}, "sites": [["Y", "1a", 0, 0, 0], ["Cu", "1b", 0, 0, 0.5], ["Cu", "1d", 0.5, 0.5, 0.5], ["Cu", "4i", 0, 0.5, 0.3176], ["Ge", "2h", 0.5, 0.5, 0.1548]], "relaxed_in": "r²SCAN", "starting_structure": "a calculated one from the Alexandria database"}, "ground_state": {"method": "r²SCAN", "program": "our DFT code", "energy_above_hull_meV_per_atom": 56, "magnetic_order": "none"}, "run_times": {"this_property": ["Our DFT code, r²SCAN single point with Bader charges (9 atoms, 648 k-points): 32 s on 4 vCPUs (Intel Xeon)."]}}